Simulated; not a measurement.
{"formula": "NiPt3", "space_group": "P-6m2", "property": "band gap", "method": {"name": "HSE06, without phonons or spin–orbit coupling", "program": "dft", "known_error": "In our tests HSE06 closed several narrow gaps, of up to 0.3 eV, and an optical one of 0.75 eV. A zero can also be false where the real crystal has a lower symmetry."}, "notes": ["The remaining notes are on the crystal's structure and ground state.", "r²SCAN can give a metal moments that are too large, or that the real one lacks, and can choose the wrong order."], "values": {"band_gap_eV": 0.0}, "structure": {"cell": {"a": 2.74, "c": 8.896}, "sites": [["Ni", "1a", 0, 0, 0], ["Pt", "1b", 0, 0, 0.5], ["Pt", "2h", "1/3", "2/3", 0.2298]], "relaxed_in": "r²SCAN", "starting_structure": "a calculated one from the Alexandria database"}, "ground_state": {"method": "r²SCAN", "program": "dft", "energy_above_hull_meV_per_atom": 93, "band_gap_eV": 0.0, "band_gap_with_spin_orbit_eV": 0.0, "magnetic_order": "ferromagnetic"}, "notes_on_the_results": {"notes": ["Neither spin has a gap at the Fermi level in HSE06.", "The remaining notes are on the crystal's structure and ground state.", "Another structure of this formula, one built by analogy with a form of CoPt₃, in space group R-3m, lies 89 meV per atom below the crystal."]}, "run_times": {"this_property": ["HSE06 single point with band energies (4 atoms, 300 k-points, bands at 7 k-points, spin-polarised): 45 s on 16 vCPUs (AMD EPYC).", "HSE06 single point (4 atoms, 300 k-points, spin-polarised): 19 s on 16 vCPUs (AMD EPYC).", "Together these used 17 vCPU-minutes."]}}